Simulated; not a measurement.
{"formula": "AsTe2", "space_group": "P-3m1", "property": "relaxed structure and formation energy", "method": {"name": "r²SCAN+rVV10", "program": "dft", "known_error": "On layered crystals in our tests, it missed measured formation enthalpies by 0.08 eV per atom and volumes by 1.9% on average. Its competing phases and elements may have used any of our builds. Put on one zero, their energies agreed within 0.13 meV per atom in nine of ten, but about one magnetic run in fifty ended in another state."}, "notes": ["A learned potential took the relaxation's first steps, and DFT finished it. No distortion of lower symmetry was looked for, except any that an order of spins or orbitals brings, so the crystal may be unstable against one.", "The values with spin–orbit coupling rest on a further run, with no atom moved. All the others leave it out.", "The hull is built from a list of measured and predicted phases of these elements, in the same method. Most of those were relaxed by a learned potential and then loosely by DFT, which in a few left the potential's cell as it was.", "The states at the Fermi level are averaged over about 0.1 eV.", "The formation energy is relative to grey As and trigonal Te."], "caution": "Some of these results are doubtful; see the notes after them.", "values": {"formation_energy_eV_per_atom": 0.08, "energy_above_hull_meV_per_atom": 86, "cohesive_energy_eV_per_atom": 2.61, "band_gap_eV": 0.0, "states_at_fermi_level_per_eV_per_atom": 0.58, "unenhanced_sommerfeld_coefficient_mJ_per_K2_per_mol_of_atoms": 1.36, "density_g_per_cm3": 6.63, "volume_Å3_per_atom": 27.57, "magnetic_order": "none", "formation_energy_with_spin_orbit_eV_per_atom": 0.077, "band_gap_with_spin_orbit_eV": 0.0, "states_at_fermi_level_with_spin_orbit_per_eV_per_atom": 0.55, "dimensions_of_bonding": 2, "is_polar": false, "nearest_neighbours_Å": {"As–Te": 2.93}, "neighbours": {"As": "6 Te at 2.93 Å", "Te": "3 As at 2.93 Å and 3 Te at 3.23 Å"}, "lowest_mixture_of_other_formulas": [{"formula": "As2Te3", "space_group": "C2/m", "share_of_atoms": 0.833, "formation_energy_eV_per_atom": -0.007, "structure_is_from": "the Materials Project"}, {"formula": "Te", "share_of_atoms": 0.167}], "energy_above_that_mixture_meV_per_atom": 86}, "structure": {"cell": {"a": 4.197, "c": 5.42}, "sites": [["As", "1a", 0, 0, 0], ["Te", "2d", "1/3", "2/3", 0.3025]], "relaxed_in": "r²SCAN+rVV10", "before_relaxation": {"source": "a calculated one from the Alexandria database", "space_group": "P-3m1", "cell": {"a": 4.29, "c": 5.346}, "sites": [["As", "1a", 0, 0, 0], ["Te", "2d", "1/3", "2/3", 0.3017]]}}, "notes_on_the_results": {"notes": ["In a separate calculation of its elastic constants at 0 K, a strain lowered the structure's energy, so it came out mechanically unstable. These values are for it undistorted.", "Through its 3 As, Te shares edges with 3 Te, and corners with 9 Te (Te–As–Te 92 to 180°).", "The strongest bonds, judged by their lengths, form layers, and the shortest contact between those is Te–Te at 3.23 Å.", "Another structure of this formula, one built by analogy with a form of AsS₂, in space group P2_1, whose strongest bonds, judged by their lengths, form chains, lies 38 meV per atom below the crystal. That structure has a formation energy of 0.042 eV per atom and 31.0 Å³ per atom, and is listed with 24 atoms in its primitive cell. On its own mesh of k-points, that structure's gap is 0.2 eV in r²SCAN+rVV10 (a full calculation, which looks between those k-points, may find it up to 1 eV narrower, or closed).", "The relaxed crystal is itself among the listed phases, one built by analogy with a form of SbTe₂.", "No moments survive from a start with parallel spins. The first, coarse run had moments, which died in the relaxation."]}, "run_times": {"relaxation_and_ground_state": ["The learned potential PET-MAD, first guess at the structure, which DFT may not use (3 atoms): 11 s on 4 vCPUs (AMD EPYC).", "r²SCAN+rVV10 single point, 3 runs (3 atoms): from 5 s (525 k-points, light settings) to 8 s (525 k-points, spin-polarised, light settings) on 4 vCPUs (AMD EPYC), summing to 20 s.", "r²SCAN+rVV10 relaxation, 3 runs (3 atoms): from 9 s (525 k-points, spin-polarised, 6 steps) to 14 s (2,916 k-points, 5 steps) on 16 vCPUs (AMD EPYC), summing to 35 s.", "r²SCAN+rVV10 single point with band energies (3 atoms, 800 k-points, bands at 304 k-points): 10 s on 4 vCPUs (AMD EPYC).", "r²SCAN+rVV10 single point with density of states (3 atoms, 2,112 k-points): 13 s on 4 vCPUs (AMD EPYC).", "r²SCAN+rVV10+SOC single point with density of states (3 atoms, 2,112 k-points): 16 s on 16 vCPUs (AMD EPYC).", "Together these used 17 vCPU-minutes."]}}